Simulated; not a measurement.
{"formula": "InCr2Te4", "space_group": "Fd-3m", "property": "magnetic moments under pressure", "method": {"name": "r²SCAN+rVV10, from cells of slightly less and more volume with the shape and atoms relaxed, at 0 K", "program": "dft", "known_error": "In our tests of r²SCAN on three strongly magnetic metals, the net moment's fall with pressure was within 12% of the measured one in two of them, but three times too small in YFe₂, and in 29 crystals whose d ln m/d ln V was 1 or more, another meta-GGA found no magnetic order in half, and typically differed by a factor of two in the rest."}, "notes": ["The values leave out spin–orbit coupling.", "The remaining notes are on the crystal's structure and ground state.", "r²SCAN+rVV10 can give a metal moments that are too large, or that the real one lacks, and can choose the wrong order."], "structure": {"origin_choice": 2, "cell": {"a": 11.738}, "sites": [["In", "8a", 0.125, 0.125, 0.125], ["Cr", "16d", 0.5, 0.5, 0.5], ["Te", "32e", 0.2641, 0.2641, 0.2641]], "relaxed_in": "r²SCAN+rVV10", "starting_structure": "a calculated one from the Alexandria database"}, "values": {"log_moment_slope_with_log_volume": 0.48, "hydrostatic_bulk_modulus_GPa": 52.4}, "ground_state": {"method": "r²SCAN+rVV10", "program": "dft", "energy_above_hull_meV_per_atom": 21, "magnetic_order": "ferromagnetic"}, "notes_on_the_results": {"notes": ["With 2% less and more volume (steps of 0.02 in ln V), and the shape and atoms relaxed, in the same magnetic order, the pressure changes by +1.10 and −0.99 GPa, which is a bulk modulus of 52.4 GPa.", "The integral of the spin density's size, which is 1.21 μB per atom, changes by −1.01% when squeezed and by +0.91% when stretched, so d ln m/d ln V is 0.48. The net moment changes by −0.025 and +0.004 μB per formula unit."]}, "run_times": {"this_property": ["r²SCAN+rVV10 relaxation in a fixed cell, 3 runs (14 atoms, 6×6×6 k-mesh, spin-polarised): from 16 s (2 steps) to 24 s (3 steps) on 16 vCPUs (AMD EPYC), summing to 58 s."]}}